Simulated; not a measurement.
{"series": "The ions of MCp(CO)(PMe3), in the gas", "what_changes": "the central atom, M", "about": "These values are gathered from the members' own records, and the series may have further members that aren't given here. A pair of members is compared in the methods that have both. The methods disagree on it if two put it in opposite orders, each by more than any stated margin, and it's otherwise too close to tell if one is within that margin. Signs are counted likewise. A percentage is null where the mean size is within the margin. Agreement between methods doesn't show that they're right.", "quantities": [{"quantity": "the vertical ionisation energy, in eV", "methods_and_checks": ["Single points in PySCF, in a triple-zeta basis with diffuse functions (quadruple zeta for CCSD(T)), on ωB97X-D3(BJ) structures, with a shared spin–orbit shift and, unless the value is vertical, zero-point energy. A member may never have been made. The check that follows covers only the members that are marked as within it. On 24 measured vertical ionisation energies of transition metals' compounds (d⁰ and d¹⁰ halides and oxides, metallocenes and two carbonyls), ωB97M-V is off by a mean of 0.22 eV (2.3%), which passes the limit of 5% that was set beforehand, as do its trends."], "members": [{"member": "RhCp(CO)(PMe3)", "ωB97M-V": 6.67, "PBE0-D3(BJ)": 6.58, "r²SCAN-D4": 6.57, "B2GP-PLYP-D3(BJ)": 6.76}, {"member": "IrCp(CO)(PMe3)", "ωB97M-V": 6.58, "PBE0-D3(BJ)": 6.51, "r²SCAN-D4": 6.48, "B2GP-PLYP-D3(BJ)": 6.66}], "agreement": {"margin": 0.05, "all methods": {"on_each_member's_sign": {"agree": 2, "disagree": 0}, "on_each_pair's_order": {"agree": 1, "disagree": 0}}, "PBE0-D3(BJ) against ωB97M-V": {"on_each_member's_sign": {"agree": 2, "disagree": 0}, "on_each_pair's_order": {"agree": 1, "disagree": 0}, "mean_difference": -0.08, "mean_absolute_difference_as_percent_of_the_mean_size": 1.2, "mean_absolute_difference_in_changes_between_members_as_percent_of_their_mean_size": 22.2}, "r²SCAN-D4 against ωB97M-V": {"on_each_member's_sign": {"agree": 2, "disagree": 0}, "on_each_pair's_order": {"agree": 1, "disagree": 0}, "mean_difference": -0.1, "mean_absolute_difference_as_percent_of_the_mean_size": 1.5, "mean_absolute_difference_in_changes_between_members_as_percent_of_their_mean_size": 0.0}, "B2GP-PLYP-D3(BJ) against ωB97M-V": {"on_each_member's_sign": {"agree": 2, "disagree": 0}, "on_each_pair's_order": {"agree": 1, "disagree": 0}, "mean_difference": 0.085, "mean_absolute_difference_as_percent_of_the_mean_size": 1.3, "mean_absolute_difference_in_changes_between_members_as_percent_of_their_mean_size": 11.1}}}, {"quantity": "the adiabatic ionisation energy, in eV", "methods_and_checks": ["Single points in PySCF, in a triple-zeta basis with diffuse functions (quadruple zeta for CCSD(T)), on ωB97X-D3(BJ) structures, with a shared spin–orbit shift and, unless the value is vertical, zero-point energy. A member may never have been made. Each ion has the lowest form that any start reached. Other isomers weren't searched for, and may lie lower. The check that follows covers only the members that are marked as within it. On 23 measured adiabatic ionisation energies of transition metals' compounds (small oxides, carbonyls, Cp compounds and three monofluorides), ωB97M-V is off by a mean of 0.22 eV (2.9%), which passes the limit of 5% that was set beforehand, as do its trends."], "members": [{"member": "RhCp(CO)(PMe3)", "ωB97M-V": 6.29, "PBE0-D3(BJ)": 6.26, "r²SCAN-D4": 6.31, "B2GP-PLYP-D3(BJ)": 6.53}, {"member": "IrCp(CO)(PMe3)", "ωB97M-V": 6.25, "PBE0-D3(BJ)": 6.24, "r²SCAN-D4": 6.27, "B2GP-PLYP-D3(BJ)": 6.44}], "agreement": {"margin": 0.05, "all methods": {"on_each_member's_sign": {"agree": 2, "disagree": 0}, "on_each_pair's_order": {"agree": 0, "disagree": 0, "too_close_to_tell": 1}}, "PBE0-D3(BJ) against ωB97M-V": {"on_each_member's_sign": {"agree": 2, "disagree": 0}, "on_each_pair's_order": {"agree": 0, "disagree": 0, "too_close_to_tell": 1}, "mean_difference": -0.02, "mean_absolute_difference_as_percent_of_the_mean_size": 0.3, "mean_absolute_difference_in_changes_between_members_as_percent_of_their_mean_size": null}, "r²SCAN-D4 against ωB97M-V": {"on_each_member's_sign": {"agree": 2, "disagree": 0}, "on_each_pair's_order": {"agree": 0, "disagree": 0, "too_close_to_tell": 1}, "mean_difference": 0.02, "mean_absolute_difference_as_percent_of_the_mean_size": 0.3, "mean_absolute_difference_in_changes_between_members_as_percent_of_their_mean_size": null}, "B2GP-PLYP-D3(BJ) against ωB97M-V": {"on_each_member's_sign": {"agree": 2, "disagree": 0}, "on_each_pair's_order": {"agree": 0, "disagree": 0, "too_close_to_tell": 1}, "mean_difference": 0.215, "mean_absolute_difference_as_percent_of_the_mean_size": 3.4, "mean_absolute_difference_in_changes_between_members_as_percent_of_their_mean_size": null}}}, {"quantity": "the adiabatic electron affinity, in eV", "methods_and_checks": ["Single points in PySCF, in a triple-zeta basis with diffuse functions (quadruple zeta for CCSD(T)), on ωB97X-D3(BJ) structures, with a shared spin–orbit shift and, unless the value is vertical, zero-point energy. A member may never have been made. Each ion has the lowest form that any start reached. Other isomers weren't searched for, and may lie lower. The check that follows covers only the members that are marked as within it. On 36 measured adiabatic electron affinities of transition metals' compounds (mostly oxides and carbonyls, with only two halides), ωB97M-V is off by a mean of 0.20 eV (9.8%), which passes the limit of 12% that was set beforehand, as do its trends."], "members": [{"member": "RhCp(CO)(PMe3)", "note": "In ωB97M-V the anion lies above the neutral and a free electron, so it's at best metastable.", "ωB97M-V": -0.16, "PBE0-D3(BJ)": -0.11, "r²SCAN-D4": 0.05, "B2GP-PLYP-D3(BJ)": -0.11}, {"member": "IrCp(CO)(PMe3)", "note": "In ωB97M-V the anion lies above the neutral and a free electron, so it's at best metastable.", "ωB97M-V": -0.53, "PBE0-D3(BJ)": -0.41, "r²SCAN-D4": -0.21, "B2GP-PLYP-D3(BJ)": -0.36}], "agreement": {"margin": 0.05, "all methods": {"on_each_member's_sign": {"agree": 1, "disagree": 0, "too_close_to_tell": 1}, "on_each_pair's_order": {"agree": 1, "disagree": 0}}, "PBE0-D3(BJ) against ωB97M-V": {"on_each_member's_sign": {"agree": 2, "disagree": 0}, "on_each_pair's_order": {"agree": 1, "disagree": 0}, "mean_difference": 0.085, "mean_absolute_difference_as_percent_of_the_mean_size": 24.6, "mean_absolute_difference_in_changes_between_members_as_percent_of_their_mean_size": 18.9}, "r²SCAN-D4 against ωB97M-V": {"on_each_member's_sign": {"agree": 1, "disagree": 0, "too_close_to_tell": 1}, "on_each_pair's_order": {"agree": 1, "disagree": 0}, "mean_difference": 0.265, "mean_absolute_difference_as_percent_of_the_mean_size": 76.8, "mean_absolute_difference_in_changes_between_members_as_percent_of_their_mean_size": 29.7}, "B2GP-PLYP-D3(BJ) against ωB97M-V": {"on_each_member's_sign": {"agree": 2, "disagree": 0}, "on_each_pair's_order": {"agree": 1, "disagree": 0}, "mean_difference": 0.11, "mean_absolute_difference_as_percent_of_the_mean_size": 31.9, "mean_absolute_difference_in_changes_between_members_as_percent_of_their_mean_size": 32.4}}}, {"quantity": "the peak of the total cross section for ionisation by electrons, in Å²", "methods_and_checks": ["The binary-encounter-Bethe (BEB) model, on PySCF's Hartree–Fock orbitals with its threshold moved to DFT's ionisation energy, or on G₀W₀'s levels from ωB97X-D3(BJ). Both have core potentials beyond Ne. On 1 measured peak cross section of a transition metal's compound, BEB on Hartree–Fock's levels is off by 0.30 Å² (2.0%), but that is too few to judge."], "members": [{"member": "RhCp(CO)(PMe3)", "BEB on Hartree–Fock's levels": 30.9, "BEB on G₀W₀'s levels": 36.7}, {"member": "IrCp(CO)(PMe3)", "BEB on Hartree–Fock's levels": 31.6, "BEB on G₀W₀'s levels": 37.4}], "agreement": {"BEB on G₀W₀'s levels against BEB on Hartree–Fock's levels": {"on_each_member's_sign": {"agree": 2, "disagree": 0}, "on_each_pair's_order": {"agree": 1, "disagree": 0}, "mean_difference": 5.8, "mean_absolute_difference_as_percent_of_the_mean_size": 18.6, "mean_absolute_difference_in_changes_between_members_as_percent_of_their_mean_size": 0.0}}}, {"quantity": "the mean static electronic polarisability, in Å³", "methods_and_checks": ["ωB97M-V without its VV10 term, in PySCF, with all electrons in x2c-TZVPPall and diffuse functions. The polarisability is the electronic part alone, from the dipole in small static fields. The check that follows covers only the members that are marked as within it. On 16 measured polarisabilities (of hydrides, halides, three metallocenes and OsO4), ωB97M-V is off by a mean of 0.31 Å³ (3.6%), which passes the limit of 6% that was set beforehand, as do its trends."], "members": [{"member": "RhCp(CO)(PMe3)", "ωB97M-V": 24.7}, {"member": "IrCp(CO)(PMe3)", "ωB97M-V": 24.7}]}]}